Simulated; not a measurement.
{"formula": "Y3Ag", "space_group": "P4/mmm", "property": "a calculation that gave no result", "of": {"calculation": "magnetocrystalline anisotropy", "settings": {"functional": "r2SCAN", "self-consistent": false}}, "method": {"name": "magnetocrystalline anisotropy, for the crystal as relaxed in r²SCAN", "program": "dft"}, "notes": ["The remaining notes are on the crystal's structure and ground state.", "r²SCAN can give a metal moments that are too large, or that the real one lacks, and can choose the wrong order."], "caution": "The crystal's structure or ground state is in some doubt; see the notes after the results.", "structure": {"cell": {"a": 3.639, "c": 8.754}, "sites": [["Y", "1a", 0, 0, 0], ["Y", "2h", 0.5, 0.5, 0.2943], ["Ag", "1b", 0, 0, 0.5]], "relaxed_in": "r²SCAN", "starting_structure": "a calculated one from the Alexandria database"}, "ground_state": {"method": "r²SCAN", "program": "dft", "energy_above_hull_meV_per_atom": 49, "magnetic_order": "ferromagnetic", "kind_of_order_is_decided_in_this_method": false}, "notes_on_the_results": {"notes": ["The anisotropy is not settled, since the spins' response to spin–orbit coupling could not be solved.", "The remaining notes are on the crystal's structure and ground state.", "The magnetic order is undecided, since the lowest states are too close to rank with confidence."]}, "run_times": {"this_calculation": ["r²SCAN single point with force-theorem magnetic anisotropy, stopped by an error, 2 runs (4 atoms, 432 k-points, spin-polarised): 22 to 35 s each on 16 vCPUs (AMD EPYC)."]}}